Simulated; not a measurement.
{"formula": "FeP4", "space_group": "P2_1/c", "property": "surface energy and band edges", "of": {"face": "(1 3 1)", "termination": "7 P, with 5 P at 0.25 Å beneath it as cut"}, "method": {"name": "r²SCAN on a slab, with HSE06 for the band edges that are marked so", "program": "dft", "known_error": "In our tests on ten faces, ionisation energies were on average 0.4 eV off in HSE06 and 0.8 in r²SCAN, and up to 1.1 and 1.7 too low (MgO), and seven faces' affinities 0.3 and 0.4 eV off on average, and up to 0.9 and 1.2; the surface energy is untested."}, "notes": ["The slab has no spin, so any moment that Fe would take up at the face is left out.", "The band edges given are the crystal's own.", "Broken P–P bonds may be left dangling, and a face that rebonds can have a far lower energy and other band edges.", "The surface stress is rough: in our test on one face of a metal, it went from 0.8 to 1.9 N/m with the mesh and the thickness.", "The cut breaks 7.7 Fe–P (2.16 to 2.31 Å) and 3.8 P–P (2.22 to 2.25 Å) bonds per nm², for the two new faces together.", "The slab is bare and stoichiometric. A learned potential (PET-OMat) chose its cut and starting positions, from which r²SCAN relaxed it, with its middle held. A reconstruction may have been missed.", "The remaining notes are on the crystal's structure and ground state.", "A real form can lie above another if it is made at high pressure or temperature. DFT can also misrank two forms, as r²SCAN puts rutile above anatase, and hcp Co above bcc.", "r²SCAN puts the magnetic metals Cr, Fe and Co too low in energy beside many of their compounds, so one that has been made can seem unstable, most of all where that element is among its competing phases.", "The gap in r²SCAN is typically 20 to 30% too narrow, by our tests."], "caution": "Some of these results are doubtful; see the notes after them.", "structure": {"cell": {"a": 4.615, "b": 13.641, "c": 6.997, "beta": 101.57}, "sites": [["Fe", "2a", 0, 0, 0], ["Fe", "4e", 0.1426, 0.1695, 0.3812], ["P", "4e", 0.0725, 0.7249, 0.8644], ["P", "4e", 0.1961, 0.5535, 0.2506], ["P", "4e", 0.2636, 0.6129, 0.6953], ["P", "4e", 0.3455, 0.1072, 0.1465], ["P", "4e", 0.3686, 0.056, 0.5706], ["P", "4e", 0.4927, 0.2195, 0.9686]], "relaxed_in": "r²SCAN", "starting_structure": "a calculated one from the Materials Project", "slab": {"atoms": 180, "thickness_A": 16.5, "surface_cell": {"a": 9.12, "b": 17.16, "gamma": 90.0}}}, "values": {"surface_energy_J_per_m2": 1.17, "ionisation_energy_eV": 5.44, "electron_affinity_eV": 4.21, "ionisation_energy_hse06_eV": 5.81, "electron_affinity_hse06_eV": 3.77, "work_function_eV": 5.19, "gap_at_face_eV": 0.0, "tensile_surface_stress_averaged_over_directions_N_per_m": 0.7, "outer_atoms_move_out_from_slab_middle_A": {"P": {"least": -0.32, "greatest": 0.09}}}, "ground_state": {"method": "r²SCAN", "program": "dft", "energy_above_hull_meV_per_atom": 6, "magnetic_order": "none"}, "notes_on_the_results": {"notes": ["The face has states of its own at the Fermi level. Moments or a larger reconstruction could open a gap and lower the energy.", "The band edges in HSE06 rest on its gap for the crystal, of 2.04 eV. If this gap lies between the filled and the empty d levels of Fe, HSE06 may overstate it, since in pyrite it sets such levels over 1 eV farther apart than GW does (Zhang and Jiang, 2021, Front. Chem. 9, 747972).", "HSE06 was run on a mesh that is coarse for a slab with no gap, so its band edges are less sure.", "The remaining notes are on the crystal's structure and ground state.", "The crystal lies 6 meV per atom above another structure of this formula, a measured one (COD 1539808) in space group C2/c."]}, "run_times": {"this_property": ["The learned potential PET-OMat, first guess at the structure, which DFT may not use (30 atoms): 13 s on 4 vCPUs (AMD EPYC).", "The learned potential PET-OMat, screening and relaxations of candidate slabs, 3 runs (at most 128 atoms): from 2.3 min (1 face) to 11 min (13 faces) on 16 vCPUs (AMD EPYC), summing to 16 min.", "r²SCAN relaxation in a fixed cell, 12 runs (cell with vacuum): from 21 s (30 atoms, 12 k-points, 8 steps) to 5.8 min (180 atoms, 12 k-points, 8 steps) on 16 vCPUs (AMD EPYC), summing to 21 min.", "r²SCAN single point, 21 runs: from 12 s (30 atoms, 105 k-points) to 5.1 min (180 atoms, 24 k-points, cell with vacuum) on 16 vCPUs (AMD EPYC), summing to 28 min.", "r²SCAN single point, 2 runs (30 atoms): 26 s (40 k-points) and 30 s (12 k-points, cell with vacuum) on 4 vCPUs (AMD EPYC).", "r²SCAN single point with band energies, 5 runs (cell with vacuum): from 1.8 min (60 atoms, 35 k-points, bands at 29 k-points) to 7.0 min (180 atoms, 24 k-points, bands at 14 k-points) on 16 vCPUs (AMD EPYC), summing to 19 min.", "r²SCAN single point with band energies, 2 runs (30 atoms, bands at 1 k-point): 16 s (24 k-points) and 27 s (36 k-points) on 4 vCPUs (AMD EPYC).", "HSE06 single point with band energies (30 atoms, 36 k-points, bands at 7 k-points): 47 s on 32 vCPUs (AMD EPYC).", "HSE06 single point (120 atoms, 6 k-points, cell with vacuum): 13 min on 32 vCPUs (Intel Xeon).", "HSE06 single point, 4 runs (cell with vacuum): from 65 s (30 atoms, 12 k-points) to 4.2 min (60 atoms, 10 k-points) on 16 vCPUs (AMD EPYC), summing to 11 min.", "Together these used 32 vCPU-hours.", "These runs were for 5 cuts of its faces together."]}}